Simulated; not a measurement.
{"formula": "LiTi2O4", "space_group": "Fd-3m", "property": "the optical frequencies, with the atoms that move in each", "method": {"name": "lattice dynamics at Γ, starting from the crystal as relaxed in rVV10", "program": "VASP 6.6.1", "run_in": "rVV10", "as_run": ["VASP calculated the vibrations at Γ from displacements in rVV10, for the relaxed crystal."], "in_general": "The harmonic frequencies at the zone centre of the primitive cell are calculated in the ground state's own method and magnetic order, for a metal or an insulator. They leave out the longitudinal shift, anharmonicity and the rest of the zone, so they can't show that a crystal is stable. Against 15 or more crystals' measurements, r²SCAN's and HSE06's highest frequency was typically 2 or 3% off, more if soft. Our DFT code gives the force constants, or VASP the forces on displaced atoms, from which our own scripts take them. The scripts impose the crystal's symmetry and the acoustic sum rule, and find the modes."}, "notes": ["VASP calculated the vibrations at Γ from displacements in rVV10, for the relaxed crystal."], "structure": {"origin_choice": 2, "cell": {"a": 8.457}, "sites": [["Li", "8a", 0.125, 0.125, 0.125], ["Ti", "16d", 0.5, 0.5, 0.5], ["O", "32e", 0.2619, 0.2619, 0.2619]], "relaxed_in": "rVV10", "starting_structure": "a measured one from the Crystallography Open Database"}, "values": {"lowest_optical_vibration_at_Γ_in_cm⁻¹": 112, "highest_vibration_at_Γ_without_the_longitudinal_shift_in_cm⁻¹": 613}, "notes_on_the_results": {"notes": ["Optical vibrations at Γ in cm⁻¹, each with the element that has the largest share of its kinetic energy: 112 (×3, 91% Ti), 202 (×2, 100% Ti), 275 (×3, 64% Ti), 355 (×2, 100% O), 355 (×3, 91% O), 357 (×3, 84% Li), 372 (×3, 52% Li), 387 (×3, 100% O), 410 (×3, 59% O), 456 (×3, 84% O), 463 (×2, 100% O), 493 (77% Ti), 522 (×3, 100% O), 548 (×3, 59% O), 583 (77% O), 613 (100% O).", "Each element's frequency in cm⁻¹, if one of its atoms moved in every primitive cell, all in step, with the other atoms held, as a root mean square over sites and directions: Li 364, Ti 303 and O 436. The root mean square of all the frequencies at Γ, with the three acoustic ones as zero, is 392 cm⁻¹."]}, "run_times": {"this_calculation": ["VASP, rVV10 forces in one displaced cell for Γ phonons, 4 runs (14 atoms, 9×9×9 k-mesh): 7.2 to 9.5 min each on 16 vCPUs, summing to 33 min."]}}